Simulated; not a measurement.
{"formula": "CsUOsO6", "space_group": "Imma", "property": "relaxed structure and formation energy", "method": {"name": "r²SCAN", "program": "dft", "known_error": "On compounds of Pa to Cm in our tests, with or without rVV10, it missed over 50 measured formation enthalpies by 0.07 to 0.08 eV per atom and 147 volumes by 2.2% on average. Its competing phases and elements may have used any of our builds. Put on one zero, their energies agreed within 0.13 meV per atom in nine of ten, but about one magnetic run in fifty ended in another state."}, "notes": ["A learned potential took the relaxation's first steps, and DFT finished it. No distortion of lower symmetry was looked for, except any that an order of spins or orbitals brings, so the crystal may be unstable against one.", "The values with spin–orbit coupling rest on a further run, with no atom moved and the spins started along c. All the others leave it out. With Pa to Cm we haven't tested the coupling's effect on the formation energy against measurement, and it can differ much between functionals and between programs.", "The hull is built from a list of measured and predicted phases of these elements, in the same method. Most of those were relaxed by a learned potential and then loosely by DFT, which in a few left the potential's cell as it was.", "In our tests the cohesive energies of 22 transition metals missed by 0.4 eV per atom on average, and a compound carries its elements' errors in proportion.", "In our tests the cohesive energies of Th to Cm missed by up to 1 eV per atom.", "A label such as O1 counts that element's sites, in the structure's order.", "The formation energy is relative to bcc Cs, α-U, hcp Os and O₂ molecules.", "Our list of phases has no other structure of this formula, so none was compared.", "Uranium has no stable isotope, so this crystal is radioactive.", "Its two gaps alone don't show whether spin–orbit coupling has inverted the bands.", "With spin–orbit coupling a gap in r²SCAN is usually too narrow, unless the bands are inverted, so it needn't be nearer the real one than the gap without.", "The magnetic orders were compared without spin–orbit coupling, which is strong on Os, and can change which is lowest.", "r²SCAN can choose the wrong magnetic order, or give one to a crystal that really has none."], "caution": "Some of these results are doubtful; see the notes after them.", "values": {"formation_energy_eV_per_atom": -2.32, "energy_above_hull_meV_per_atom": 0, "cohesive_energy_eV_per_atom": 5.8, "band_gap_eV": 0.55, "gap_is_direct": false, "least_direct_gap_eV": 0.6, "density_g_per_cm3": 7.19, "volume_Å3_per_atom": 16.86, "magnetic_order": "antiferromagnetic", "kind_of_order_is_decided_in_this_method": true, "net_moment_μB_per_formula_unit": 0.0, "formation_energy_with_spin_orbit_eV_per_atom": -2.352, "band_gap_with_spin_orbit_eV": 0.34, "dimensions_of_bonding": 3, "is_polar": false, "nearest_neighbours_Å": {"Os–O": 1.88, "U–O": 2.07, "Cs–O": 3.34}, "neighbours": {"Cs": "12 O (6 at 3.34, 4 at 3.56 and 2 at 3.66 Å) [6 more O at 4.06 to 4.09 Å]", "U": "6 O (4 at 2.07 and 2 at 2.12 Å) [UO₆ octahedron]", "Os": "6 O (2 at 1.88 and 4 at 1.95 Å) [OsO₆ octahedron]", "O1": "2 Os at 1.88 Å (152° apart) and 1 Cs at 3.34 Å", "O2": "2 U at 2.12 Å (135° apart) and 3 Cs (1 at 3.34 and 2 at 3.66 Å)", "O3": "1 Os at 1.95 Å, 1 U at 2.07 Å and 2 Cs at 3.34 and 3.56 Å"}, "shortest_distances_of_other_pairs_Å": {"Os–Os": 3.65, "U–Os": 3.77, "U–U": 3.92}, "lowest_mixture_of_other_formulas": [{"formula": "CsOs2O6", "space_group": "Fd-3m", "share_of_atoms": 0.5, "formation_energy_eV_per_atom": -1.361, "structure_is_from": "the Materials Project"}, {"formula": "CsU2O6", "space_group": "R-3", "share_of_atoms": 0.5, "formation_energy_eV_per_atom": -3.25, "structure_is_from": "the Materials Project"}], "energy_above_that_mixture_meV_per_atom": -14}, "structure": {"cell": {"a": 7.297, "b": 7.845, "c": 10.603}, "sites": [["Cs", "4e", 0, 0.25, 0.6087], ["U", "4a", 0, 0, 0], ["Os", "4c", 0.25, 0.25, 0.25], ["O", "4e", 0, 0.25, 0.2936], ["O", "4e", 0, 0.25, 0.9235], ["O", "16j", 0.2037, 0.0741, 0.1237]], "relaxed_in": "r²SCAN", "before_relaxation": {"source": "a calculated one from the Alexandria database", "space_group": "Imma", "cell": {"a": 7.318, "b": 7.918, "c": 10.756}, "sites": [["Cs", "4e", 0, 0.25, 0.6133], ["U", "4a", 0, 0, 0], ["Os", "4c", 0.25, 0.25, 0.25], ["O", "4e", 0, 0.25, 0.2874], ["O", "4e", 0, 0.25, 0.9249], ["O", "16j", 0.2051, 0.0742, 0.1228]]}}, "notes_on_the_results": {"notes": ["Through its 6 O, U shares corners with 2 U (U–O–U 135°) and 4 Os. Through its 6 O, Os shares corners with 4 U and 2 Os (Os–O–Os 152°). That count leaves out Cs.", "The relaxed crystal is itself among the listed phases, one from Alexandria.", "The band gap is indirect, from a point near k = (0.44, 0, 0.17) to the zone-boundary point k = (0, 0, 1). The least direct gap lies at the zone-boundary point k = (0.5, 0, 0.5). Here k is in the reciprocal axes of the conventional cell.", "Without a U, the gap in r²SCAN of a compound with moments on an open d shell can be several times too narrow."]}, "run_times": {"relaxation_and_ground_state": ["The learned potential PET-OMat, first guess at the structure, which DFT may not use (18 atoms): 7 s on 4 vCPUs (AMD EPYC).", "r²SCAN single point, 4 runs (18 atoms): from 15 s (108 k-points, light settings) to 29 s (45 k-points, spin-polarised) on 4 vCPUs (Intel Xeon), summing to 1.7 min.", "r²SCAN single point, 21 runs (spin-polarised): from 10 s (18 atoms, 108 k-points, light settings) to 61 s (36 atoms, 64 k-points, light settings) on 16 vCPUs (Intel Xeon), summing to 10 min.", "r²SCAN relaxation, 6 runs (spin-polarised): from 2.0 min (18 atoms, 4×4×4 k-mesh, 6 steps) to 9.4 min (36 atoms, 72 k-points, 8 steps) on 16 vCPUs (Intel Xeon), summing to 23 min.", "r²SCAN single point with band energies, 4 runs (18 atoms, spin-polarised): from 15 s (48 k-points, bands at 17 k-points) to 51 s (5×5×5 k-mesh, bands at 116 k-points) on 16 vCPUs (Intel Xeon), summing to 2.4 min.", "r²SCAN+SOC single point with band energies, 2 runs (18 atoms, 48 k-points): 19 s (bands at 17 k-points) and 42 s (with a search for the band edges over many further k-points) on 16 vCPUs.", "Together these used 9.8 vCPU-hours."]}}